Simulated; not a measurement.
{"formula": "VOI", "space_group": "Pmmn", "property": "refractive index and optical absorption", "method": {"name": "r²SCAN+U+rVV10 by independent particles, moved to HSE06's gap, without excitons, local fields, phonons or spin–orbit coupling", "program": "dft", "known_error": "We have no test on magnets, and in our tests on 54 other crystals with direct gaps over 1.2 eV, it missed the refractive index measured below the gap by 3% on average."}, "notes": ["The shift exceeds the gap that it corrects, so the strength of the absorption near the edge is uncertain. Where that absorption is strong, the index is uncertain too, even at long wavelengths. In a magnet one shift for all transitions is crude, and those within an ion's own shell, which colour many such crystals, are missing. Its magnetic order, with its orbitals, has less symmetry than the given structure, and so adds to any difference between polarisations. Domains, or warmth, would average that part out. Local fields would lower the index and the absorption most for light polarised perpendicular to its layers. In our tests on four layered semiconductors, that index less the one within the layers was 0.2 to 0.6 too high, so a large birefringence may be half the real one, and a small one many times too small or of the wrong sign. If p, d or f levels of I form a band edge, spin–orbit coupling mixes them, which can brighten a weak or forbidden transition, though not one that parity forbids, and can shrink the spread between polarisations.", "HSE06 can hold up moments and open a false gap in a compound that is really a metal, as many with one d electron or a mixed valence are.", "The onsets share the error of HSE06's gap. In our tests on seven magnetic oxides of Ti or V, HSE06's gap was 0.9 to 2.2 eV wider than the measured one.", "The remaining notes are on the crystal's structure and ground state.", "In our tests on oxides, the gap in r²SCAN with a U missed measured ones by 0.5 eV on average, and was about as often too wide as too narrow.", "r²SCAN+U+rVV10 can choose the wrong magnetic order, or give one to a crystal that really has none."], "caution": "Some of these results are doubtful; see the notes after them.", "structure": {"origin_choice": 2, "cell": {"a": 3.594, "b": 3.81, "c": 9.055}, "sites": [["V", "2a", 0.25, 0.25, 0.0931], ["O", "2b", 0.25, 0.75, 0.0355], ["I", "2b", 0.25, 0.75, 0.6797]], "relaxed_in": "r²SCAN+U+rVV10 (U = 1 eV on V)", "starting_structure": "a calculated one from the Open Quantum Materials Database"}, "values": {"refractive_index_at_long_wavelengths": 2.33, "electronic_permittivity": 5.44, "refractive_index_at_589_nm": 2.47, "refractive_index_at_589_nm_by_polarisation": {"along a": 2.52, "along b": 2.34, "along c": 2.55}, "birefringence_at_long_wavelengths": 0.297, "birefringence_at_589_nm": 0.226, "abbe_number": null, "onset_of_direct_absorption_at_1_per_μm_eV": 1.86, "onset_above_band_gap_eV": 0.16, "onset_of_direct_absorption_at_10_per_μm_eV": 3.34, "direct_absorption_at_589_nm_per_μm": 3.0, "efficiency_of_an_ideal_solar_cell_0.5_μm_thick_by_direct_absorption_percent": 22.0}, "ground_state": {"method": "r²SCAN+U+rVV10", "program": "dft", "energy_above_hull_meV_per_atom": 72, "magnetic_order": "antiferromagnetic"}, "notes_on_the_results": {"notes": ["Every transition is moved up by 0.99 eV, which makes the least direct gap 1.86 eV, as in HSE06. The band gap in HSE06 is 1.70 eV, and without phonons nothing is absorbed between the two.", "The transition across r²SCAN+U+rVV10's least direct gap is weak: its Kane energy 2|p|²/m is 0.09 eV, as a mean over polarisations (0.27 along a, 0.00 along b and 0.00 along c). Several states lie at each end, and the Kane energy is summed over those at one end. No transition at that point up to 3.0 eV higher has a mean Kane energy of 1 eV.", "Some polarisation reaches 1 per μm at 1.86 eV, and at 2.21 eV all of them do, a spread of 0.35 eV. By axis, it is first reached at 1.86 eV along a, 2.21 eV along b and 2.15 eV along c.", "Up to 9 eV, the mean ε₂, smoothed by 0.1 eV, has peaks of 0.75 at 2.0 eV, 4.3 at 4.4 eV and 6.8 at 5.9 eV.", "Light of 589 nm lies above the direct gap, so the index there is the real part of a complex one, which we haven't tested and which can change fast with the wavelength. The mean index rises by 0.0222 from 656 to 486 nm, for an Abbe number of 66.2, which doesn't count, since the crystal absorbs at or near those wavelengths.", "Sunlight (AM1.5G) offers 22.5 mA/cm² above the band gap of 1.70 eV, of which a film 500 nm thick on a mirror, with no reflection at its front, absorbs 17.2 by direct transitions. With only the radiative loss of a perfect absorber with that gap, a film's efficiency would be 22.0%. That is as uncertain as the absorption near the edge.", "The order of its spins splits polarisations that the given structure makes alike, so the spread of the onsets is unsure, and the birefringence may owe something to that order."]}, "run_times": {"this_property": ["HSE06 single point with band energies (12 atoms, 36 k-points, bands at 9 k-points, spin-polarised): 87 s on 16 vCPUs (Intel Xeon).", "r²SCAN+U+rVV10 single point with independent-particle optics (12 atoms, 168 k-points, 84-point k-mesh for the optics, 140 bands, k·p interpolation between the k-points, spin-polarised): 66 s on 16 vCPUs (Intel Xeon).", "r²SCAN+U+rVV10 single point with independent-particle optics (12 atoms, 168 k-points, 1 k-point for the optics, 38 empty bands, spin-polarised): 53 s on 16 vCPUs (Intel Xeon).", "Together these used 55 vCPU-minutes."]}}